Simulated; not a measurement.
{"material": "amorphous SiO₂/largely crystalline HfO₂ with an oxide layer of 75% B and 25% Tm", "family": "dipole layers between amorphous silica and largely crystalline hafnia", "design": {"dopant": "Tm", "codopant": "B", "share": 75}, "added_cations_1e14_per_cm2": {"B": 5.44, "Tm": 1.81}, "method": "Learned potentials made this structure. NEP89 quenched the two films, and PET-MAD relaxed them, and then, with every mass set to 25 u, melted the middle of the stack at 5000 K, held it at 3200 K for 4.5 ps, cooled it to 1400 K in 9 ps and then to 100 K, and relaxed it. r²SCAN in our DFT code at 500 eV (PAW, Γ point, dipole correction) then relaxed it for up to 12 steps, towards 0.12 eV/Å. Atoms tagged 0 stayed where the potentials put them, and those tagged 2 moved as one body. The undoped stacks' and crystalline oxides' values were calculated beforehand in our DFT code, with the same PAW files. A threshold shift is the vacuum step of a blank, which is the same stack with a layer of HfO₂, less this stack's. The learned potential is poor for open 4f shells, so it melted Lu in place of Tm, and only the DFT relaxation tells the two apart. There Tm is trivalent, with its 4f electrons held in the core, so their levels are left out of the gap.", "check_against_measurements": "This method missed its check: for six elements, differences between mean shifts were 0.32 V off, where 0.25 was allowed and predicting no change gives 0.44. That supports a large change's direction, and not its size. The other quantities are unchecked. No measured shift was compared for B. No measured shift was compared for Tm.", "limits": "There is no silicon channel, gate metal or fixed charge, and the layer was put at the interface by hand. The potentials have no explicit long-range electrostatics. PET-MAD's energies favour large dipoles more than r²SCAN's do, so it probably exaggerates differences between layers. The slab's free faces can set its gap. The melt's height is fixed by an assumed volume for each oxide, which the added thickness mostly repeats.", "note": "This is one small glass. Its step scatters from glass to glass by 0.6 to 1.2 V, depending on the layer, so only the mean of many is a prediction. A state's shares are as our DFT code divides it among the atoms, and another division would give other shares.", "caution": "Some of these results are doubtful; see the notes after them.", "zero_of_the_shifts": "The blank only adds HfO₂ to HfO₂, which should shift nothing, yet its vacuum step lies 0.26 ± 0.05 V from that of the stack with no layer, for an unknown cause. So the zero of these shifts is unsure by about that much, and those from the blank were mostly more negative than the measured ones. This layer's mean shift is negative from the blank and positive from the stack with no layer, so the calculation doesn't show which way it moves a threshold.", "threshold_shift_of_all_cells_V": {"mean": -0.228, "standard_error": 0.086, "cells": 127, "mean_from_the_stack_with_no_layer": 0.036}, "r2SCAN": {"vacuum_step_hafnia_less_silica_eV": -1.652, "slab_gap_eV": 3.938, "highest_filled_state_shares": {"O": 0.92, "Si": 0.0, "Hf": 0.02, "B": 0.03, "Tm": 0.03}, "lowest_empty_state_shares": {"O": 0.39, "Si": 0.0, "Hf": 0.61, "B": 0.0, "Tm": 0.0}, "threshold_shift_V": -0.347, "largest_force_left_eV_per_angstrom": 0.095, "dopants": {"B": {"effective_coordination_number": 2.95, "oxygen_bond_angstrom": 1.364, "share_of_its_oxygens_on_Si": 0.21, "share_of_its_oxygens_on_Hf": 0.36}, "Tm": {"effective_coordination_number": 4.01, "oxygen_bond_angstrom": 2.135, "share_of_its_oxygens_on_Si": 0.56, "share_of_its_oxygens_on_Hf": 0.11}}, "Si_O_Si_bridges": 45, "oxygens_on_one_Si": 6, "O_O_bonds": 0}, "HSE06_on_that_structure": {"vacuum_step_hafnia_less_silica_eV": -1.784, "slab_gap_eV": 5.028}, "structure_from_the_learned_potentials": {"cell_angstrom": [10.5, 10.5, 29.0], "elements": "O O O O Si O O Si O O O Si O O Si O O Si O O O O O O O O O O Si O Si O Si O O Si O Si O O O O Si O Si O O Si O O Si Si Si O O Si O O O O O Si Si O Si Si O Si Si Si O O O O O O O O O O O Hf Hf O Hf Hf O O O O O O O O O O O O O Hf O Hf O Hf O O O Hf O O O O Hf O O O O O Hf O Hf O Hf Hf Hf Hf Hf Hf Hf Hf O O O Hf Hf O O Hf O O O Hf O Hf O O O O B B B Tm O O B B Tm O O B O O O O", "tags": "10111101010011110011001101001001100010001001010101010111000000010100100111211111222121211122212122222212121112221111221211211111212212222222111211111111111111111111", "positions_angstrom": [[1.272, 1.954, 10.014], [8.316, 8.392, 5.553], [4.863, 3.924, 11.795], [1.33, 0.379, 12.152], [1.4, 1.892, 11.642], [8.895, 5.718, 13.109], [6.318, 6.711, 5.374], [4.268, 2.411, 11.774], [1.421, 1.264, 5.628], [6.578, 0.692, 10.135], [6.534, 1.057, 6.053], [5.37, 5.598, 6.066], [4.651, 9.356, 10.426], [4.498, 5.111, 9.612], [7.798, 10.451, 10.859], [0.062, 2.748, 12.116], [9.181, 1.003, 5.694], [1.27, 0.757, 8.925], [8.058, 8.72, 14.404], [8.947, 1.106, 10.907], [0.269, 9.429, 5.829], [5.67, 9.144, 5.861], [7.303, 9.924, 12.263], [3.3, 7.426, 9.245], [2.613, 5.385, 7.669], [6.67, 5.683, 11.368], [7.86, 4.992, 8.23], [8.038, 2.604, 7.411], [5.095, 5.372, 11.102], [3.978, 0.631, 5.829], [2.709, 4.539, 6.285], [9.077, 5.822, 10.461], [3.722, 8.039, 10.71], [3.137, 3.019, 6.582], [5.168, 0.045, 8.126], [8.206, 8.943, 8.453], [1.138, 9.879, 9.769], [0.126, 0.5, 6.212], [1.202, 4.577, 5.693], [2.591, 0.856, 7.998], [2.709, 2.627, 12.174], [9.595, 8.329, 7.875], [6.825, 8.054, 6.136], [4.415, 6.802, 11.538], [2.78, 1.459, 6.497], [4.24, 1.542, 10.361], [8.992, 4.563, 5.891], [8.173, 5.265, 11.736], [10.44, 6.802, 5.9], [5.965, 10.481, 14.42], [10.389, 5.257, 6.373], [1.134, 9.45, 11.37], [3.793, 6.082, 8.51], [10.371, 8.713, 11.966], [9.464, 3.438, 9.682], [7.444, 10.081, 13.87], [3.939, 5.173, 5.397], [8.042, 10.459, 7.888], [7.034, 8.044, 7.764], [0.086, 0.824, 7.824], [4.993, 6.322, 7.467], [9.786, 8.22, 6.259], [7.77, 4.099, 6.881], [8.212, 9.102, 10.039], [9.235, 4.966, 9.1], [5.08, 0.272, 9.734], [6.305, 4.276, 6.222], [5.329, 0.082, 6.503], [9.261, 2.671, 11.074], [7.97, 1.132, 6.776], [10.423, 5.112, 8.008], [2.439, 8.498, 11.54], [4.609, 3.61, 19.941], [1.84, 3.914, 19.226], [5.749, 7.144, 23.571], [9.928, 8.762, 18.017], [7.073, 3.811, 19.579], [7.198, 5.613, 17.791], [4.719, 0.129, 19.92], [4.789, 8.845, 17.894], [8.512, 1.892, 21.809], [1.792, 8.889, 23.198], [4.378, 0.14, 22.098], [2.133, 8.93, 14.686], [9.625, 3.642, 22.098], [5.855, 5.447, 19.472], [5.79, 5.387, 21.615], [9.811, 7.127, 20.007], [7.138, 7.129, 19.824], [4.604, 7.232, 19.981], [8.191, 7.138, 23.624], [2.939, 0.14, 23.622], [3.263, 5.39, 21.81], [4.908, 1.944, 17.884], [0.498, 7.142, 23.57], [9.857, 3.563, 19.853], [5.749, 3.64, 23.573], [0.541, 8.888, 21.613], [2.939, 3.64, 23.626], [1.791, 5.39, 23.198], [8.19, 0.139, 23.622], [7.044, 8.889, 23.199], [2.37, 9.296, 18.7], [1.792, 1.888, 23.198], [1.786, 6.91, 19.31], [0.54, 5.39, 21.612], [10.179, 0.171, 19.881], [0.691, 8.739, 19.506], [4.286, 5.448, 18.126], [3.262, 1.891, 21.809], [8.514, 8.889, 21.809], [8.511, 5.391, 21.808], [8.485, 7.179, 18.343], [8.655, 0.163, 16.213], [8.685, 3.76, 15.957], [1.206, 4.173, 14.654], [8.19, 3.641, 23.625], [5.79, 1.882, 21.616], [3.412, 7.344, 18.148], [0.539, 1.881, 21.614], [3.494, 3.473, 18.101], [7.253, 0.12, 19.745], [7.042, 1.888, 23.2], [6.05, 8.922, 19.516], [3.73, 0.155, 18.004], [0.525, 5.364, 19.521], [0.732, 2.032, 19.504], [8.381, 3.932, 17.865], [4.377, 3.641, 22.102], [6.198, 1.939, 19.491], [2.939, 7.14, 23.623], [5.79, 8.888, 21.615], [2.493, 1.582, 18.762], [9.628, 0.141, 22.097], [7.042, 5.39, 23.2], [3.262, 8.89, 21.808], [0.499, 3.642, 23.568], [4.377, 7.142, 22.099], [5.75, 0.141, 23.571], [0.498, 0.14, 23.57], [7.786, 1.946, 18.137], [8.665, 0.044, 18.188], [0.48, 7.316, 15.091], [9.628, 7.141, 22.096], [10.277, 1.688, 15.294], [5.117, 1.568, 12.867], [7.439, 8.862, 17.96], [3.176, 4.008, 16.158], [1.663, 7.842, 15.436], [9.117, 0.884, 15.215], [2.999, 9.952, 14.925], [9.734, 3.813, 14.192], [3.669, 10.479, 13.839], [8.5, 0.881, 13.999], [1.926, 3.774, 15.703], [0.285, 2.016, 16.537], [9.646, 7.706, 13.607], [3.148, 0.044, 16.138], [2.451, 7.365, 16.457], [4.907, 0.516, 13.733], [9.786, 5.492, 17.978], [10.332, 1.486, 17.715], [8.225, 3.606, 11.933], [1.263, 2.925, 16.672]]}, "structure_after_r2SCAN": {"cell_angstrom": [10.5, 10.5, 29.0], "elements": "O O O O Si O O Si O O O Si O O Si O O Si O O O O O O O O O O Si O Si O Si O O Si O Si O O O O Si O Si O O Si O O Si Si Si O O Si O O O O O Si Si O Si Si O Si Si Si O O O O O O O O O O O Hf Hf O Hf Hf O O O O O O O O O O O O O Hf O Hf O Hf O O O Hf O O O O Hf O O O O O Hf O Hf O Hf Hf Hf Hf Hf Hf Hf Hf O O O Hf Hf O O Hf O O O Hf O Hf O O O O B B B Tm O O B B Tm O O B O O O O", "tags": "10111101010011110011001101001001100010001001010101010111000000010100100111211111222121211122212122222212121112221111221211211111212212222222111211111111111111111111", "positions_angstrom": [[1.264, 1.971, 9.996], [8.316, 8.392, 5.553], [4.883, 3.981, 11.796], [1.386, 0.421, 12.13], [1.409, 1.935, 11.622], [8.802, 5.89, 13.086], [6.318, 6.711, 5.374], [4.276, 2.476, 11.722], [1.421, 1.264, 5.628], [6.566, 0.666, 10.184], [6.534, 1.057, 6.053], [5.37, 5.598, 6.066], [4.589, 9.407, 10.43], [4.486, 5.116, 9.613], [7.812, 10.456, 10.89], [0.078, 2.781, 12.119], [9.181, 1.003, 5.694], [1.27, 0.757, 8.925], [8.098, 8.979, 14.597], [8.924, 1.15, 10.942], [0.269, 9.429, 5.829], [5.67, 9.144, 5.861], [7.397, 9.93, 12.33], [3.305, 7.436, 9.236], [2.613, 5.385, 7.669], [6.674, 5.732, 11.293], [7.86, 4.992, 8.23], [8.038, 2.604, 7.411], [5.094, 5.419, 11.085], [3.978, 0.631, 5.829], [2.709, 4.539, 6.285], [9.103, 5.862, 10.439], [3.698, 8.065, 10.698], [3.137, 3.019, 6.582], [5.168, 0.045, 8.126], [8.206, 8.943, 8.453], [1.145, 9.884, 9.768], [0.126, 0.5, 6.212], [1.202, 4.577, 5.693], [2.591, 0.856, 7.998], [2.721, 2.691, 12.127], [9.595, 8.329, 7.875], [6.825, 8.054, 6.136], [4.419, 6.844, 11.524], [2.78, 1.459, 6.497], [4.258, 1.611, 10.309], [8.992, 4.563, 5.891], [8.171, 5.357, 11.702], [10.44, 6.802, 5.9], [5.92, 10.587, 14.409], [10.389, 5.257, 6.373], [1.139, 9.489, 11.373], [3.793, 6.082, 8.51], [10.339, 8.812, 11.958], [9.445, 3.452, 9.704], [7.432, 10.251, 13.927], [3.939, 5.173, 5.397], [8.042, 10.459, 7.888], [7.034, 8.044, 7.764], [0.086, 0.824, 7.824], [4.993, 6.322, 7.467], [9.786, 8.22, 6.259], [7.77, 4.099, 6.881], [8.204, 9.114, 10.044], [9.235, 4.966, 9.1], [5.072, 0.298, 9.729], [6.305, 4.276, 6.222], [5.329, 0.082, 6.503], [9.264, 2.71, 11.111], [7.97, 1.132, 6.776], [10.423, 5.112, 8.008], [2.413, 8.495, 11.55], [4.4, 4.156, 20.023], [1.596, 4.465, 19.246], [5.55, 7.696, 23.654], [9.71, 9.305, 18.09], [6.872, 4.364, 19.65], [6.978, 6.146, 17.836], [4.503, 0.682, 20.008], [4.575, 9.413, 17.992], [8.313, 2.445, 21.892], [1.593, 9.442, 23.28], [4.179, 0.693, 22.181], [1.906, 9.454, 14.788], [9.427, 4.195, 22.181], [5.655, 5.983, 19.544], [5.591, 5.939, 21.698], [9.587, 7.674, 20.081], [6.925, 7.658, 19.894], [4.399, 7.783, 20.067], [7.992, 7.691, 23.706], [2.74, 0.692, 23.705], [3.064, 5.943, 21.893], [4.688, 2.487, 17.966], [0.3, 7.694, 23.652], [9.646, 4.108, 19.935], [5.55, 4.192, 23.656], [0.343, 9.441, 21.695], [2.741, 4.192, 23.708], [1.592, 5.942, 23.28], [7.992, 0.692, 23.704], [6.845, 9.441, 23.282], [2.155, 9.839, 18.805], [1.593, 2.44, 23.28], [1.551, 7.454, 19.361], [0.341, 5.943, 21.694], [9.948, 0.712, 19.982], [0.463, 9.285, 19.58], [4.072, 5.986, 18.219], [3.064, 2.444, 21.892], [8.315, 9.442, 21.891], [8.312, 5.944, 21.89], [8.257, 7.721, 18.407], [8.316, 0.68, 16.311], [8.579, 4.203, 16.018], [1.03, 4.486, 14.646], [7.992, 4.194, 23.708], [5.591, 2.434, 21.698], [3.208, 7.891, 18.254], [0.34, 2.434, 21.696], [3.275, 4.019, 18.177], [7.033, 0.676, 19.841], [6.844, 2.441, 23.282], [5.833, 9.472, 19.605], [3.5, 0.702, 18.104], [0.296, 5.914, 19.597], [0.509, 2.575, 19.588], [8.172, 4.477, 17.901], [4.178, 4.194, 22.184], [5.982, 2.496, 19.571], [2.741, 7.692, 23.706], [5.592, 9.44, 21.698], [2.285, 2.132, 18.897], [9.429, 0.693, 22.179], [6.844, 5.942, 23.282], [3.064, 9.442, 21.891], [0.3, 4.194, 23.65], [4.179, 7.694, 22.181], [5.551, 0.694, 23.654], [0.3, 0.693, 23.652], [7.578, 2.496, 18.227], [8.433, 0.591, 18.291], [0.45, 7.639, 15.121], [9.429, 7.693, 22.179], [10.095, 2.024, 15.38], [5.149, 1.63, 12.789], [7.214, 9.406, 18.064], [2.944, 4.527, 16.232], [1.553, 8.302, 15.49], [8.921, 1.235, 15.288], [2.817, 10.438, 15.046], [9.573, 4.016, 14.202], [3.604, 10.844, 13.996], [8.424, 1.106, 14.016], [1.733, 4.18, 15.74], [0.103, 2.414, 16.611], [9.571, 7.882, 13.641], [2.902, 0.589, 16.234], [2.361, 7.9, 16.523], [4.883, 0.69, 13.757], [9.563, 6.033, 18.05], [10.137, 1.936, 17.802], [8.269, 3.705, 11.974], [1.091, 3.316, 16.709]]}, "notes_on_the_results": {"known_limit": "Where our DFT code holds a lanthanide's 4f shell in the core, it uses pslibrary's PAW files with an added f projector. That projector was set by agreement with VASP, so a repeat in VASP isn't wholly independent. "}, "run_times": ["melt and quench of 2 cells with the learned potential PET-MAD, 64 runs (164 atoms): 2,099 to 4,952 s each on 4 vCPUs (AMD EPYC, Intel Xeon).", "r²SCAN relaxation in our DFT code, 128 runs (164 atoms): 104 to 811 s each on 16 vCPUs (AMD EPYC, Intel Xeon).", "HSE06 single point in our DFT code, 4 runs (164 atoms): 453 to 1,046 s each on 16 vCPUs (AMD EPYC, Intel Xeon)."]}